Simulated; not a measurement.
{"formula": "Li2GeF6", "space_group": "P321", "property": "electric field gradients and quadrupole couplings", "method": {"name": "r²SCAN", "program": "dft", "known_error": "In our tests on 74 crystals, 83 quadrupole couplings of various elements lay typically 10% from the measured ones, and within 25% four times in five, though small ones can be far off."}, "notes": ["The gradients are for atoms at rest. Vzz is the tensor's principal value of largest size. A coupling is the size of eQVzz/h, for the isotope's tabulated quadrupole moment Q (Stone, IAEA, INDC(NDS)-0833, 2021). A site's number counts its element's sites in the structure's order.", "The remaining notes are on the crystal's structure and ground state.", "The gap of a halide in r²SCAN is typically 25 to 35% too narrow, by our tests."], "caution": "Some of these results are doubtful; see the notes after them.", "structure": {"cell": {"a": 8.371, "c": 4.566}, "sites": [["Li", "3e", 0.3664, 0, 0], ["Li", "3f", 0.7012, 0, 0.5], ["Ge", "1a", 0, 0, 0], ["Ge", "2d", "1/3", "2/3", 0.4908], ["F", "6g", 0.0968, 0.2053, 0.2216], ["F", "6g", 0.1288, 0.5788, 0.2676], ["F", "6g", 0.2235, 0.4611, 0.7132]], "relaxed_in": "r²SCAN", "starting_structure": "a measured one from the Crystallography Open Database"}, "values": {"sites": {"Li1": {"Vzz_1e21_V_per_m2": 0.034, "asymmetry": 0.98, "isotope": "7Li", "quadrupole_coupling_size_MHz": 0.033, "highest_NQR_line_MHz": 0.019}, "Li2": {"Vzz_1e21_V_per_m2": -0.034, "asymmetry": 0.06, "Vzz_axis": "along c", "isotope": "7Li", "quadrupole_coupling_size_MHz": 0.033, "highest_NQR_line_MHz": 0.016}, "Ge1": {"Vzz_1e21_V_per_m2": 0.83, "asymmetry": 0.0, "isotope": "73Ge", "quadrupole_coupling_size_MHz": 3.94, "highest_NQR_line_MHz": 0.657}, "Ge2": {"Vzz_1e21_V_per_m2": 0.78, "asymmetry": 0.0, "isotope": "73Ge", "quadrupole_coupling_size_MHz": 3.72, "highest_NQR_line_MHz": 0.619}, "F1": {"Vzz_1e21_V_per_m2": 13.1, "asymmetry": 0.28}, "F2": {"Vzz_1e21_V_per_m2": 13.4, "asymmetry": 0.28}, "F3": {"Vzz_1e21_V_per_m2": 13.2, "asymmetry": 0.29}}}, "ground_state": {"method": "r²SCAN", "program": "dft", "energy_above_hull_meV_per_atom": 0, "magnetic_order": "none"}, "notes_on_the_results": {"notes": ["Where the asymmetry is near 1, Vzz's sign and axis say little."]}, "run_times": {"this_property": ["r²SCAN single point with electric field gradients (27 atoms, 180 k-points): 14 s on 16 vCPUs (AMD EPYC)."]}}